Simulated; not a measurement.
{"formula": "La3ScAu2", "space_group": "Ibam", "property": "optical response and colour of a metal", "method": {"name": "r²SCAN", "program": "dft", "known_error": "In our tests on 21 metals, its reflectance near 633 nm missed the measured one by 4 percentage points in the median, but by 19 to 28 in copper, TiN and AuAl₂, and in an earlier test by 38 in VN."}, "notes": ["The spectrum is that of independent particles, without local fields or spin–orbit coupling. The free electrons' damping isn't calculated, but taken as 0.1 eV. The transitions between bands are smeared by 0.1 eV, and their lifetimes, which would smooth peaks and dips, are left out.", "A reflectance is a flat surface's at normal incidence, and the colour is that of its mirror reflection in daylight. They and ε are means over polarisations. The film is free-standing and has that mean ε, and the sunlight is AM1.5G. The sphere is far smaller than the wavelength, and a value for a range is a mean over photon energy.", "r²SCAN puts the filled d bands of Au too high, so any transitions from them begin too low, in a true metal by some tenths of an eV. r²SCAN misplaces the f levels of La, so the transitions from or to them are unreliable.", "The lowest plasmon is taken as the first energy at which ε₁ rises through zero with an ε₂ under 2, or under 5 if that zero is sharp. The strongest peak of energy loss can lie far higher. Over 8 eV ε₁ often grazes zero, so the plasmon can be many eV wide, and another zero could have counted. Its energy hasn't been tested against measurement."], "values": {"unscreened_plasma_energy_of_free_electrons_eV": 2.73, "least_unscreened_plasma_energy_over_polarisations_eV": 2.28, "polarisation_of_plasmon_and_onset": "along c", "lowest_plasmon_eV": 10.99, "interband_onset_eV": null, "reflectance_percent": {"450 nm": 55, "550 nm": 60, "633 nm": 60, "650 nm": 60}, "permittivity_at_633_nm": {"ε1": -5.6, "ε2": 22}, "interband_ε2": {"0.5 eV": 45, "0.75 eV": 34, "1 eV": 30, "1.25 eV": 31, "1.5 eV": 27, "2 eV": 21, "3 eV": 8.4, "5 eV": 5.4}, "plasmonic_quality_−ε1/ε2_at_633_nm": 0.26, "colour_CIELAB": {"L*": 81, "a*": 0, "b*": 4, "C*": 4}, "sunlight_absorbed_by_an_opaque_piece_percent": 41, "daylight_through_a_10_nm_film_percent": 26, "width_of_hyperbolic_range_eV": 0.0, "absorption_of_a_small_sphere_in_water_um2_per_um3": {"400 to 700 nm": 21, "700 to 1350 nm": 5.1}, "mean_interband_ε2_from_800_to_2500_nm": 32}, "structure": {"cell": {"a": 7.107, "b": 14.444, "c": 6.949}, "sites": [["La", "4a", 0, 0, 0.25], ["La", "8j", 0.2126, 0.3093, 0], ["Sc", "4b", 0.5, 0, 0.25], ["Au", "8j", 0.217, 0.6069, 0]], "relaxed_in": "r²SCAN", "starting_structure": "a calculated one from the Alexandria database"}, "ground_state": {"method": "r²SCAN", "program": "dft", "energy_above_hull_meV_per_atom": 51, "magnetic_order": "none"}, "notes_on_the_results": {"notes": ["The free electrons' plasma energy is 2.73 eV (2.3 along a, 2.8 along b and 3.0 along c). The plasmon is given for light polarised along c, where the crystal conducts best. That polarisation's ε₁ first rises through zero at 0.85 eV, but with an ε₂ of 28 that is too damped to count as a plasmon. The lowest zero that is sharp, or has little loss, is the plasmon at 10.99 eV. By axis, the lowest plasmons are: 4.12 eV (a zero at 0.53 eV is too damped) along a, none under 8 eV (a zero at 1.06 eV is too damped) along b and none under 8 eV (a zero at 0.85 eV is too damped) along c.", "Up to 8 eV, the mean ε₂ of the transitions between bands has local peaks of 5.4 at 5.0 eV and 5.3 at 6.4 eV. For light polarised along c, the ε₂ of the transitions between bands is already over 1 at 0.3 eV, the lowest energy that is looked at, so no onset is given. A clear window, in which it stays under 1 just above the plasmon, is looked for only where the plasmon lies under 5 eV.", "At 633 nm, depending on the polarisation, it reflects 62% along a, 62% along b and 57% along c, a contrast of 5 points.", "Between 0.5 and 5 eV, a small sphere of it in water absorbs with its most prominent peak at 4.00 eV, where its cross-section for each volume is 78 μm² per μm³ and ε is −2.5 + 4.8i for the polarisation that absorbs most. The sphere's plasmon needs ε₁ near −3.5 and a small ε₂.", "From 4.98 eV to 6.04 eV, ε₁ is negative for one polarisation and positive for another, and that is the widest of several such stretches. But to count as hyperbolic it has to be larger in size than ε₂ in both, and no such range is 0.05 eV wide. Within that stretch it comes nearest at 5.39 eV, where ε is −0.45 + 4.3i along a, 0.70 + 4.9i along b and −0.67 + 4.7i along c."]}, "run_times": {"this_property": ["r²SCAN single point with independent-particle optics (12 atoms, 200 k-points, 100-point k-mesh for the optics, 262 bands, k·p interpolation between the k-points): 2.4 min on 4 vCPUs (AMD EPYC)."]}}